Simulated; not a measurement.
{"material": "amorphous Co₅₈Si₁₈B₁₆Zr₈", "nominal_atomic_percent": {"B": 16.0, "Co": 58.0, "Si": 18.0, "Zr": 8.0}, "how_its_cells_were_made": "The learned potential PET-OMat-S 1.0 cooled 4 melts of about 100 atoms (starting temperature 3000 to 3200 K) at 83 to 89 K/ps, with its pressure corrected to DFT's, to 45% of their starting temperature, and then to 300 K in a few ps. VASP, in r²SCAN at one k-point, with collinear spin from a ferromagnetic start, then relaxed each glass's atoms and volume at 0 K. So fast a quench leaves more disorder than a real glass has, and the composition may really crystallise or unmix.", "cell": "Number 3 of 4. One cell's values scatter about the glass's.", "atoms_in_the_cell": {"B": 16, "Co": 58, "Si": 18, "Zr": 8}, "structure": {"method": "A learned potential's quench, relaxed in r²SCAN by VASP.", "cubic_cell_side_angstrom": 10.281, "positions_angstrom": {"B": [[6.33, 2.9, 1.31], [2.25, 6.86, 2.81], [4.09, 8.69, 8.21], [7.2, 1.8, 0.27], [8.93, 8.51, 1.18], [2.74, 2.29, 8.12], [10.13, 2.81, 7.7], [5.15, 10.27, 8.73], [6.43, 4.27, 5.07], [1.12, 1.57, 4.9], [0.81, 6.92, 10.1], [1.3, 5.86, 7.11], [10.12, 2.08, 1.06], [5.25, 7.24, 4.14], [4.63, 6.26, 0.84], [7.09, 9.93, 8.36]], "Co": [[1.55, 8.76, 3.47], [2.66, 6.73, 0.89], [0.55, 6.38, 3.8], [4.22, 6.26, 2.8], [6.71, 1.12, 2.19], [10.28, 8.8, 10.02], [7.18, 5.95, 6.25], [1.94, 5.69, 8.98], [3.23, 7.5, 4.68], [6.64, 1.54, 8.65], [6.57, 5.75, 3.68], [7.2, 0.05, 4.65], [6.4, 6.26, 10.12], [0.37, 2.28, 3.03], [9.12, 0.19, 8.5], [1.59, 3.77, 7.05], [5.96, 8.24, 8.63], [8.03, 8.57, 9.54], [9.89, 2.8, 5.53], [9.29, 2.42, 9.49], [10.04, 5.32, 6.01], [8.6, 6.95, 2.56], [3.22, 6.73, 7.1], [8.71, 0.43, 0.57], [8.43, 2.86, 1.59], [0.18, 10.2, 2.03], [4.85, 5.61, 5.48], [0.4, 7.45, 1.72], [5.75, 10.04, 6.82], [0.89, 1.18, 6.97], [2.21, 8.2, 8.97], [8.19, 9.64, 2.69], [8.87, 4.39, 3.61], [4.3, 2.35, 2.44], [8.92, 6.58, 0.18], [4.05, 9.29, 0.04], [4.15, 6.81, 9.27], [10.28, 7.05, 8.22], [5.24, 4.5, 1.44], [3.86, 4.17, 8.43], [2.35, 5.38, 5.29], [3.21, 9.03, 6.39], [9.96, 4.69, 8.54], [2.56, 0.54, 1.9], [7.08, 8.04, 4.4], [4.67, 1.97, 7.46], [6.6, 3.39, 3.24], [6.13, 3.73, 6.94], [1.62, 3.31, 9.49], [3.17, 0.24, 8.19], [3.71, 8.56, 2.55], [6.35, 10.15, 0.13], [3.21, 0.27, 4.12], [0.99, 7.56, 5.93], [9.75, 0.4, 4.54], [5.37, 7.75, 6.33], [2.4, 4.65, 2.65], [2.65, 2.81, 4.42]], "Si": [[0.79, 4.18, 4.21], [9.65, 8.48, 4.01], [4.79, 0.12, 2.07], [5.05, 9.31, 4.6], [8.41, 4.07, 6.86], [7.57, 5.09, 1.66], [8.65, 6.41, 4.71], [4.48, 4.24, 3.72], [5.53, 5.81, 7.82], [3.0, 1.26, 6.13], [0.63, 9.26, 7.71], [2.05, 2.65, 1.47], [8.33, 2.0, 3.77], [3.21, 4.6, 0.35], [3.8, 3.71, 6.21], [1.94, 8.9, 0.98], [1.31, 9.78, 5.42], [8.01, 6.48, 8.36]], "Zr": [[6.28, 7.93, 1.72], [8.09, 1.39, 6.63], [4.39, 1.99, 10.14], [5.43, 1.8, 4.85], [7.16, 3.99, 9.44], [0.14, 4.7, 1.15], [1.26, 0.8, 9.71], [8.37, 8.55, 6.66]]}}, "density": {"method": "The volume that VASP's r²SCAN gave after the learned potential's quench.", "known_error": "Against 31 measured amorphous metals it was 3% high on average, and its root-mean-square error in a change was 9%.", "g_per_cm3": 7.37}}